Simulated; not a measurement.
{"formula": "Ba4TiRu3O12", "space_group": "R-3m", "property": "band gap", "method": {"name": "HSE06, without phonons or spin–orbit coupling", "program": "dft", "known_error": "In our one test on a magnet of a 4d or 5d metal HSE06's gap was about 2 eV wider than the measured one, and in 44 magnetic insulators of 3d metals it missed by 0.7 eV on average."}, "notes": ["HSE06's band edges were sought on its k-mesh, at points where the ground state's bands lie at or near their edges, and where its own levels pointed to a narrower gap. So a place that symmetry doesn't fix is usually taken from those bands, and is only rough.", "Coordinates of k are in the reciprocal axes of the conventional cell.", "The remaining notes are on the crystal's structure and ground state.", "r²SCAN can choose the wrong magnetic order, or give one to a crystal that really has none."], "caution": "Some of these results are doubtful; see the notes after them.", "values": {"band_gap_eV": 1.34, "gap_type": "indirect", "valence_top_at": "zone-boundary point k = (0.5, 0, 0.5)", "conduction_bottom_at": "zone-boundary point k = (0, 0, 1.5)", "least_direct_gap_eV": 1.45, "least_direct_gap_at": "near k = (0, 0.4, 0.2)"}, "structure": {"cell": {"a": 5.729, "c": 28.514}, "sites": [["Ba", "6c", 0, 0, 0.1262], ["Ba", "6c", 0, 0, 0.289], ["Ti", "3a", 0, 0, 0], ["Ru", "3b", 0, 0, 0.5], ["Ru", "6c", 0, 0, 0.4109], ["O", "18h", 0.1556, 0.8444, 0.4547], ["O", "18h", 0.1645, 0.8355, 0.0391]], "relaxed_in": "r²SCAN", "starting_structure": "a guess, made by putting other elements into another crystal's structure, and relaxing or resizing it with learned potentials"}, "ground_state": {"method": "r²SCAN", "program": "dft", "energy_above_hull_meV_per_atom": 3, "band_gap_eV": 0.33, "magnetic_order": "antiferromagnetic"}, "notes_on_the_results": {"notes": ["HSE06 can hold up moments and open a false gap in a compound of a 4d or 5d metal that is really a metal, as many ruthenates and molybdates are.", "The remaining notes are on the crystal's structure and ground state.", "The ground state leaves out spin–orbit coupling, which is strong on Ru, and can change or remove the moments, and with them the order and any gap."]}, "run_times": {"this_property": ["HSE06 single point with band energies (20 atoms, 32 k-points, bands at 2 k-points, spin-polarised): 84 s on 16 vCPUs (AMD EPYC)."]}}